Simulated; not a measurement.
{"film": "amorphous LaAlO₃", "guest": "Ta", "charge": "+5", "method": "Plane-wave PAW DFT in our DFT code, at Γ, in fixed periodic cells with one added atom of the guest. Many starts were proposed by a learned potential, and r²SCAN found every structure here, with a cutoff of 330 eV, coarse grids and a held total spin. Energies are single points at those structures, with a free spin and the program's search for lower electronic states, in r²SCAN, r²SCAN+rVV10 and PBEsol at 570 eV, and in HSE06 and DD-PBE0 at 510 eV. (The cutoffs are smooth, and the program's warnings quote their upper ends, 10% higher.) Another method may prefer another site, spin or path than r²SCAN's. DD-PBE0 is PBE0 with 1/ε∞ of exact exchange, here 0.29. A full shell with a wide gap was tested for a magnetic state only in r²SCAN. There is no spin–orbit coupling, and no thermal or zero-point term. A cell's highest filled and lowest empty Kohn–Sham levels are given where they lie at the guest, shifted for its images, which can put them outside the gap.", "cells": "The film is modelled by 6 periodic cells, with no surface, which were chosen from 8 for a low energy and a wide gap. First the learned potential PET-MAD-S 1.6 quenched them from the melt at a median rate of about 60 K/ps, with springs to keep hot anions from pairing. r²SCAN, in an earlier build of our DFT code, then aged each by keeping whichever of over 100 local disturbances lowered it, and r²SCAN+rVV10 relaxed it to zero stress. This record uses 2 of them.", "check_against_measurements": "This film and charge haven't been checked. In the method's main check, which it missed, singly charged ions' barriers in SiO₂ and As₂Se₃ were about a quarter too low. Six looser comparisons were from 56% too low to 31% too high, and four disputed or doubtful measurements were missed by factors of 2 to 9.", "known_errors": "Cells' barriers scatter by a median 21% of their mean. A missed chain leaves a barrier too high, and a missed site too low. Searched twice as hard from another seed, 11 barriers under 2.8 eV moved by a mean of 7% (37% at worst). Higher ones are usually too high: 11 moved by a mean of 12% (39% at worst), mostly downwards. The RPA, at r²SCAN's structures, differed from 113 full shells' barriers by a mean of 4%, and VASP's r²SCAN from 14 barriers by 1%. In cells four times as large, 9 barriers at charge +1 moved by a mean of 1.4%, and 3 other saddles weren't found again. Real films have rarer and deeper traps, and other defects, than a few small cells do.", "film_alone": {"atoms_in_a_cell": {"Al": 21, "La": 21, "O": 63}, "density_g_per_cm3": 4.99, "r²SCAN_permittivity_at_Γ_as_a_median_of_three_cells": {"static": 16.14, "optical": 3.48}, "gap_at_Γ_eV": {"r²SCAN": 4.15, "r²SCAN+rVV10": 4.06, "PBEsol": 3.61, "HSE06": 5.2, "DD-PBE0": 6.3}}, "definitions": "A cell's barrier is the highest top on the lowest chain of hops found that takes the guest from its lowest site to a site at least 10 Å away, and counts from the lowest site. The search, in r²SCAN, pulled the guest from the low sites in many directions, ran elastic bands between some of them, converged the saddles that mattered, and relaxed to both sides of each. The other methods were run only at the first site and r²SCAN's one or two highest tops, so they can miss their own highest. It's that atom's own barrier, with no field and no other defect. The charge is the whole cell's, and the barrier has no correction for its images. The film's strain energy is that of its atoms as they stand, with the guest taken away, over the untouched film. Its lasting change compares the last site with the first, each emptied and relaxed. Two of the film's atoms count as bonded up to 0.33 Å over their covalent radii's sum, unless both are Si, Ge, B or P and they share two or more N, O or C neighbours. A bond is listed as broken or made only if their distance also changes by over 0.5 Å, and a metal's contacts with metals, Si or Ge aren't listed.", "this_charge's_mean_energy_over_the_stablest_at_mid-gap_eV": {"r²SCAN": 0.0, "HSE06": 0.0}, "mean_barrier_eV": {"r²SCAN": 4.78, "r²SCAN+rVV10": 4.8, "PBEsol": 4.41, "HSE06": 4.75, "DD-PBE0": 4.83}, "methods_spread_percent_of_r²SCAN's": 9, "methods_agree_on_the_cells'_order": true, "rates": {"about": "log₁₀ of the rate a second of such a move, from each method's mean barrier, with an assumed prefactor of 10¹³ a second, no field, and the film and the charge unchanged. An error of 0.2 eV is 1.5 powers of ten at 400 °C.", "100 °C": {"r²SCAN": -51.6, "r²SCAN+rVV10": -51.8, "PBEsol": -46.6, "HSE06": -51.2, "DD-PBE0": -52.2, "r²SCAN's_slowest_and_fastest_cells": [-62.2, -40.9]}, "400 °C": {"r²SCAN": -22.8, "r²SCAN+rVV10": -22.9, "PBEsol": -20.0, "HSE06": -22.6, "DD-PBE0": -23.2, "r²SCAN's_slowest_and_fastest_cells": [-28.7, -16.9]}}, "by_cell": {"cell 1": {"search": "5 paths that a learned potential proposed, 349 pulls and 19 bands met 270 sites and 56 converged saddles, in 23,454 force calls, of which the last 4,926 gained little or nothing.", "barrier_eV": {"r²SCAN": 3.99, "r²SCAN+rVV10": 4.0, "PBEsol": 3.74, "HSE06": 4.12, "DD-PBE0": 4.23, "RPA on r²SCAN's orbitals, at Γ only, with a screening cutoff of 400 eV": 4.34}, "r²SCAN": {"lowest_site": {"film's_bonds_changed": {"broken": {"Al–O": 2, "La–O": 16}, "made": {"Al–O": 3, "La–O": 18}}, "neighbours_Å": "O 1.85, O 1.95, O 1.99, O 2.06, O 2.08, O 2.18", "guest's_Bader_charge_e": 3.0, "cell's_moment_μB": 0, "film's_strain_energy_eV": 14.4, "atoms_within_3.6_Å_of_the_guest_xyz": "O 1.77 0.29 -0.45; O 0.37 -0.94 1.66; O -0.25 1.76 0.89; O -0.12 -1.65 -1.22; O -2.07 -0.03 -0.17; O -0.33 1.03 -1.90; Al 2.09 -1.35 2.01; Al 0.94 2.22 -2.23; La -2.02 2.65 -0.79; La -2.01 -0.66 -2.71; La 2.14 2.55 1.23; Al -0.90 -3.27 -1.12; Al -3.43 0.24 0.99"}, "highest_top": {"distance_from_the_lowest_site_Å": 9.3, "film's_bonds_changed_since_then": {"broken": {"Al–O": 7, "La–O": 35}, "made": {"Al–O": 8, "La–O": 31}}, "neighbours_Å": "O 1.83, O 1.84, O 1.84, O 1.90", "guest's_Bader_charge_e": 2.82, "cell's_moment_μB": 0, "film's_strain_energy_eV": 16.75, "atoms_within_3.6_Å_of_the_guest_xyz": "O -1.36 -0.13 1.22; O 1.36 0.87 0.89; O -0.77 0.94 -1.39; O 0.09 -1.89 0.13; Al -1.35 -2.17 1.25; Al -0.46 -0.02 -2.84; O 0.87 -1.12 -2.72; O -0.76 3.04 0.81; La 1.65 -0.26 3.02; La 1.62 3.12 0.00"}, "hops": [{"top_eV": 2.55, "neighbours_at_the_top_Å": "O 1.84, O 1.90, O 1.94, O 1.96, O 2.08", "next_site_eV": 1.36, "neighbours_there_Å": "O 1.84, O 1.93, O 1.93, O 1.99, O 2.02", "guest_moves_Å": 0.2, "film's_largest_move_Å": 2.6, "lesser_sites_passed": 1}, {"top_eV": 2.23, "neighbours_at_the_top_Å": "O 1.85, O 1.87, O 1.91, O 1.99, O 2.04", "next_site_eV": 0.08, "neighbours_there_Å": "O 1.85, O 1.95, O 1.99, O 2.06, O 2.06, O 2.18", "guest_moves_Å": 0.3, "film's_largest_move_Å": 3.0}, {"top_eV": 2.83, "neighbours_at_the_top_Å": "O 1.90, O 1.91, O 1.92, O 2.01, O 2.07, O 2.65", "next_site_eV": 0.4, "neighbours_there_Å": "O 1.90, O 1.91, O 1.97, O 2.05, O 2.12, O 2.14", "guest_moves_Å": 3.8, "film's_largest_move_Å": 3.2, "lesser_sites_passed": 6}, {"top_eV": 3.31, "neighbours_at_the_top_Å": "O 1.88, O 1.91, O 1.93, O 2.06, O 2.15, O 2.16", "next_site_eV": 2.65, "neighbours_there_Å": "O 1.84, O 1.89, O 1.97, O 1.97, O 2.02", "guest_moves_Å": 2.9, "film's_largest_move_Å": 2.3, "lesser_sites_passed": 2}, {"top_eV": 3.68, "neighbours_at_the_top_Å": "O 1.82, O 1.86, O 1.92, O 1.94, O 2.39, O 2.93", "next_site_eV": 1.36, "neighbours_there_Å": "O 1.89, O 1.92, O 1.94, O 1.95, O 2.07, O 2.91", "guest_moves_Å": 1.6, "film's_largest_move_Å": 1.4, "lesser_sites_passed": 2}, {"top_eV": 3.99, "neighbours_at_the_top_Å": "O 1.83, O 1.84, O 1.84, O 1.90", "next_site_eV": 3.14, "neighbours_there_Å": "O 1.80, O 1.89, O 1.92, O 1.98, O 2.06", "guest_moves_Å": 2.8, "film's_largest_move_Å": 4.4, "lesser_sites_passed": 7}], "film's_bonds_changed_at_the_end": {"broken": {"Al–O": 7, "La–O": 34}, "made": {"Al–O": 8, "La–O": 33}}, "lasting_change_in_the_film_eV": 1.25}}, "cell 2": {"search": "267 pulls and 6 bands met 203 sites and 11 converged saddles, in 16,083 force calls, of which the last 5,893 gained little or nothing.", "barrier_eV": {"r²SCAN": 5.57, "r²SCAN+rVV10": 5.61, "PBEsol": 5.08, "HSE06": 5.38, "DD-PBE0": 5.42}, "r²SCAN": {"lowest_site": {"film's_bonds_changed": {"broken": {"La–O": 17}, "made": {"Al–O": 2, "La–O": 12}}, "neighbours_Å": "O 1.84, O 1.92, O 1.92, O 1.98, O 2.13, O 2.60", "guest's_Bader_charge_e": 2.93, "cell's_moment_μB": 0, "film's_strain_energy_eV": 13.51, "atoms_within_3.6_Å_of_the_guest_xyz": "O -0.81 -1.66 0.01; O -0.28 0.71 -1.76; O 1.87 -0.05 -0.42; O 0.16 1.33 1.45; O -1.99 0.73 0.25; O 1.31 -1.31 1.82; Al -1.60 1.36 1.86; Al 2.77 -1.07 0.81; Al -0.25 -0.35 -3.23; O 0.18 -1.96 -2.74; La -3.28 -1.33 0.56"}, "highest_top": {"distance_from_the_lowest_site_Å": 4.1, "film's_bonds_changed_since_then": {"broken": {"Al–O": 2, "La–O": 18}, "made": {"Al–O": 1, "La–O": 15}}, "neighbours_Å": "O 1.83, O 1.87, O 1.98, O 2.00, O 2.06, O 2.86", "guest's_Bader_charge_e": 2.9, "cell's_moment_μB": 0, "lowest_empty_level": {"over_the_film's_valence_edge_eV": 2.16, "share_on_the_guest": 0.43}, "film's_strain_energy_eV": 15.63, "atoms_within_3.6_Å_of_the_guest_xyz": "O 0.17 0.39 1.79; O 0.64 1.04 -1.41; O -0.65 -1.19 -1.44; O -1.96 0.32 0.21; O 1.56 -1.34 -0.01; Al 0.39 -0.36 -2.79; O -0.19 2.84 0.26; Al 0.25 2.84 -1.41; La -2.33 -2.23 0.55; Al -3.17 1.21 -0.75; La 2.19 1.31 2.42; La -1.72 2.49 1.87"}, "hops": [{"top_eV": 4.54, "top_is": "the highest point of a pull or a band, as no saddle converged", "neighbours_at_the_top_Å": "O 1.80, O 1.83, O 1.89, O 1.95", "next_site_eV": 0.5, "neighbours_there_Å": "O 1.86, O 1.91, O 1.99, O 2.00, O 2.08, O 2.33", "guest_moves_Å": 0.3, "film's_largest_move_Å": 1.2, "lesser_sites_passed": 1}, {"top_eV": 3.13, "neighbours_at_the_top_Å": "O 1.84, O 1.85, O 1.89, O 1.92, O 2.29", "next_site_eV": 1.61, "neighbours_there_Å": "O 1.89, O 1.93, O 1.95, O 2.00, O 2.10, O 2.29", "guest_moves_Å": 2.3, "film's_largest_move_Å": 1.0, "lesser_sites_passed": 4}, {"top_eV": 5.57, "neighbours_at_the_top_Å": "O 1.83, O 1.87, O 1.98, O 2.00, O 2.06, O 2.86", "next_site_eV": 1.88, "neighbours_there_Å": "O 1.87, O 1.93, O 1.95, O 1.99, O 2.08, O 2.28", "guest_moves_Å": 4.8, "film's_largest_move_Å": 1.9, "lesser_sites_passed": 5}, {"top_eV": 5.23, "top_is": "the highest point of a pull or a band, as no saddle converged", "neighbours_at_the_top_Å": "O 1.80, O 1.83, O 1.95, O 1.96, O 2.51", "next_site_eV": 1.9, "neighbours_there_Å": "O 1.89, O 1.89, O 1.99, O 2.06, O 2.11, O 2.17", "guest_moves_Å": 0.3, "film's_largest_move_Å": 1.3, "lesser_sites_passed": 1}, {"top_eV": 3.04, "neighbours_at_the_top_Å": "O 1.81, O 1.83, O 1.91, O 1.92, O 2.75", "next_site_eV": 2.36, "neighbours_there_Å": "O 1.86, O 1.88, O 1.88, O 1.99, O 2.29, O 2.58", "guest_moves_Å": 1.8, "film's_largest_move_Å": 1.9, "lesser_sites_passed": 1}, {"top_eV": 5.28, "top_is": "the highest point of a pull or a band, as no saddle converged", "neighbours_at_the_top_Å": "O 1.81, O 1.88, O 1.95, O 2.00, O 2.02", "next_site_eV": 4.59, "neighbours_there_Å": "O 1.88, O 1.93, O 1.98, O 2.00, O 2.06, O 2.21", "guest_moves_Å": 4.3, "film's_largest_move_Å": 2.3, "lesser_sites_passed": 3}], "film's_bonds_changed_at_the_end": {"broken": {"Al–O": 2, "La–O": 25}, "made": {"Al–O": 1, "La–O": 19}}, "lasting_change_in_the_film_eV": -0.4}}}, "doubts": ["Some of these results are doubtful; see the notes after them."], "notes_on_the_results": {"doubts": ["In cell 1 the guest leaves the film damaged, so a lower way probably exists, which may be a collective one."]}, "run_times": ["further relaxations at one charge, in r²SCAN at the searches' cutoff, in our DFT code, 2 runs (106 atoms): 77 to 90 s each on one H100.", "a stretch of the search for hops, in r²SCAN at the searches' cutoff, in our DFT code, 6 runs (106 atoms): 403 to 1,502 s each on one H100.", "searches for saddles and their ends with a learned potential, and not DFT, 4 runs (106 atoms): 409 to 884 s each on one shared H100.", "saddles from proposed paths, in r²SCAN at the searches' cutoff, in our DFT code (106 atoms): 193 s on one H100.", "bands that could complete a lower chain, in r²SCAN at the searches' cutoff, in our DFT code, 2 runs (106 atoms): 37 to 43 s each on one H100.", "single points in r²SCAN, with the search for lower states, in our DFT code, 8 runs (105 to 106 atoms): 134 to 733 s each on 8 vCPUs (AMD EPYC 9755).", "single points in r²SCAN, then r²SCAN+rVV10, then PBEsol, with the search for lower states, in our DFT code, 4 runs (106 atoms): 140 to 181 s each on 8 vCPUs (AMD EPYC 9755).", "single points in HSE06, then DD-PBE0, with the search for lower states, in our DFT code, 2 runs (106 atoms): 240 to 274 s each on 16 vCPUs (AMD EPYC 9755, Intel Xeon 6975P-C).", "relaxations of the film with the guest taken out, in r²SCAN at the searches' cutoff, in our DFT code, 2 runs (105 atoms): 704 to 1,031 s each on 4 vCPUs (AMD EPYC 9755).", "single point with r²SCAN, then the RPA, in our DFT code, 2 runs (106 atoms): 46 to 53 s each on one H100.", "single points in HSE06, then DD-PBE0, with the search for lower states, in our DFT code, 2 runs (106 atoms): 18 to 31 s each on one H100."]}